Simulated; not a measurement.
{"formula": "Rb2HfBr4Cl2", "space_group": "C2/m", "property": "refractive index and optical absorption", "method": {"name": "r²SCAN+rVV10 by independent particles, moved to HSE06's gap, without excitons, local fields, phonons or spin–orbit coupling", "program": "dft", "known_error": "In our tests on 54 crystals with direct gaps over 1.2 eV, it missed the refractive index measured below the gap by 3% on average, while Abbe numbers were about a quarter too high, and absorption near the edge was often only half the measured."}, "notes": ["The onsets rest on HSE06's gap, which is too narrow in such halides, and leave out excitons, which lower a real edge and so take back part of that error. In our tests on five, that gap lay from 1.5 eV under the measured edge of absorption to 0.3 above it.", "The remaining notes are on the crystal's structure and ground state.", "The gap of a halide in r²SCAN+rVV10 is typically 25 to 35% too narrow, by our tests."], "caution": "Some of these results are doubtful; see the notes after them.", "values": {"refractive_index_at_long_wavelengths": 1.84, "electronic_permittivity": 3.38, "refractive_index_at_589_nm": 1.88, "refractive_index_at_589_nm_by_polarisation": {"nearly perpendicular to the bc plane": 1.85, "at 5° from c": 1.9, "along b": 1.9}, "birefringence_at_long_wavelengths": 0.04, "birefringence_at_589_nm": 0.048, "abbe_number": 25, "onset_of_direct_absorption_at_1_per_μm_eV": 4.6, "onset_above_band_gap_eV": 0.24, "onset_of_direct_absorption_at_10_per_μm_eV": 4.74, "direct_absorption_at_589_nm_per_μm": 0, "efficiency_of_an_ideal_solar_cell_0.5_μm_thick_by_direct_absorption_percent": 0.0}, "structure": {"cell": {"a": 12.588, "b": 7.437, "c": 7.541, "beta": 127.01}, "sites": [["Rb", "4i", 0.2486, 0, 0.7651], ["Hf", "2a", 0, 0, 0], ["Br", "8j", 0.0187, 0.2479, 0.2636], ["Cl", "4i", 0.2409, 0, 0.2076]], "relaxed_in": "r²SCAN+rVV10", "starting_structure": "a calculated one from the Alexandria database"}, "ground_state": {"method": "r²SCAN+rVV10", "program": "dft", "energy_above_hull_meV_per_atom": 1, "magnetic_order": "none"}, "notes_on_the_results": {"notes": ["Every transition is moved up by 0.77 eV, which makes the least direct gap 4.35 eV, as in HSE06. That is also its band gap.", "The transition across r²SCAN+rVV10's least direct gap, at Γ, is forbidden or nearly so: its Kane energy 2|p|²/m is under 0.01 eV. The first transition at that point whose mean Kane energy is 1 eV or more lies 0.26 eV higher.", "Some polarisation reaches 1 per μm at 4.57 eV, and at 4.83 eV all of them do, a spread of 0.26 eV. The first polarisation lies along b and the last nearly perpendicular to the bc plane, 90° apart.", "Up to 11 eV, the mean ε₂, smoothed by 0.1 eV, has peaks of 3.9 at 5.4 eV and 4.7 at 9.5 eV.", "Spin–orbit coupling, which is left out, narrows the least direct gap by 0.07 eV, and may move the onsets by as much."]}, "run_times": {"this_property": ["HSE06 single point with band energies (9 atoms, 3×3×3 k-mesh, bands at 5 k-points): 18 s on 16 vCPUs (AMD EPYC).", "r²SCAN+rVV10 single point with independent-particle optics (9 atoms, 4×4×4 k-mesh, 98 bands, k·p interpolation between the k-points): 45 s on 4 vCPUs (AMD EPYC).", "r²SCAN+rVV10 single point with independent-particle optics (9 atoms, 4×4×4 k-mesh, 1 k-point for the optics, 29 empty bands): 29 s on 4 vCPUs (Intel Xeon).", "Together these used 9.7 vCPU-minutes."]}}